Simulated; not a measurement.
{"formula": "Ni4IrPt4", "space_group": "I4/mmm", "property": "magnetocrystalline anisotropy and orbital moments", "method": {"name": "r²SCAN with spin–orbit coupling, in the projected form, by second variation, summed by tetrahedra, without the spins' canting", "program": "dft", "known_error": "On 20 ferromagnetic metals in our tests, given their measured structures and orders, it had the measured easy direction for 16 and the anisotropy constant within a factor of two for 10, but another order can reverse its sign. r²SCAN has no unique form for spins that can tilt. On 60 random magnets with small cells, in the DFT code but with smearing, older PAW data and coarser k-meshes, the spin–orbit part in its multicollinear form, which we trust less, differed from the projected form's by a median of 21%, and had the other sign for 6."}, "notes": ["The anisotropy field is 2K/M, the magnetic hardness is √(K/μ₀M²), and the bound on the energy product is for a coercivity as large as that field.", "With so heavy an element, second variation can be a third off a self-consistent result.", "The anisotropy is for 0 K, and includes the dipolar energy. We haven't tested the orbital moments against measurements.", "The remaining notes are on the crystal's structure and ground state.", "The magnetic orders were compared without spin–orbit coupling, which is strong on Ir, and can change which is lowest.", "r²SCAN can give a metal moments that are too large, or that the real one lacks, and can choose the wrong order."], "structure": {"cell": {"a": 8.036, "c": 3.719}, "sites": [["Ni", "8h", 0.3379, 0.3379, 0], ["Ir", "2a", 0, 0, 0], ["Pt", "8i", 0.3243, 0, 0]], "relaxed_in": "r²SCAN", "starting_structure": "a calculated one from the Alexandria database"}, "values": {"anisotropy_constant_MJ_per_m3": 8.35, "anisotropy_energy_meV_per_magnetic_atom": 1.3, "easy_axis": "c", "direction_is_clear_of_the_k_point_error": true, "anisotropy_field_T": 34, "magnetic_hardness_parameter": 5.27, "bound_on_the_energy_product_kJ_per_m3": 75, "spin_magnetisation_T": 0.61, "orbital_moments_μB": {"spins along c": {"Ni": 0.039, "Ir": 0.136, "Pt": 0.097}, "spins along a": {"Ni": 0.004, "Ir": 0.209, "Pt": 0.106}}}, "ground_state": {"method": "r²SCAN", "program": "dft", "energy_above_hull_meV_per_atom": 60, "magnetic_order": "ferromagnetic"}, "notes_on_the_results": {"notes": ["Spin–orbit coupling is added to the collinear state by second variation. In r²SCAN the spin moments within atomic spheres are Ni 0.99, Ir 1.07, Pt 0.40 μB. The magnetic atoms are taken to be those of Ni and Ir.", "The easy axis is c. Spins at right angles to it, along a, cost 1.25 meV per magnetic atom more, so K = 8.35 MJ/m³, to within about 0.45 from the k-points and how they are summed.", "In meV per magnetic atom, the energy along a less that along c is made of +1.37 from spin–orbit coupling in second variation with smearing, −0.12 from removing the smearing and +0.00 from the dipolar fields between the atoms (without a sample's shape). Half the change in each element's spin–orbit energy is Ni +0.58, Ir +1.39, Pt −0.89. That splits what two elements cause together equally between them, and would add up to the first part if second order were exact.", "Orbital moments are means over a site's atoms, projected on orthogonalised (Löwdin) atomic orbitals, in second variation, and positive where parallel to the atom's spin.", "The dipolar part is summed over the spin density of the run without spin–orbit coupling. It leaves out each atom's field on itself, taking an atom to be all the points that lie nearest to it.", "In its projected form, r²SCAN sees the spin density only along the direction that is being tested, so a tilt of the spins away from that direction has no exchange field. Symmetry lets the spins cant when they lie along some of these directions. The projected form leaves out the energy of that canting, which can exceed the whole anisotropy, and reverse its sign.", "The finest k-mesh has 2,880 points. The directions' energies are summed on it by tetrahedra, which have no smearing but converge more slowly with the k-mesh. The density, the spin and orbital moments and the elements' shares have a Gaussian smearing of 0.1 eV. The PAW data and the cutoff, of 627 eV, are the defaults of the DFT code."]}, "run_times": {"this_property": ["r²SCAN single point (9 atoms, 360 k-points, spin-polarised): 29 s on 4 vCPUs (Intel Xeon).", "NumPy and SciPy, dipolar sum over the spin density: 5 s on 4 vCPUs (Intel Xeon).", "r²SCAN single point with force-theorem magnetic anisotropy, continued from the converged state (9 atoms, 360 k-points, 2,880-point k-mesh for the non-self-consistent bands, spin-polarised): 3.7 min on 4 vCPUs (Intel Xeon).", "Together these used 17 vCPU-minutes."]}}